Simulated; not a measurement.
{"fragment": "H", "formula": "H", "covered_by": "C*, 12 in the cell, or 8.9 a nm²", "face": "Mo₃Si(110)", "about": "Part of a network of reactions for the thermal atomic layer deposition of Mo3Si on itself. The slab was cut from the crystal at rev-vdW-DF2's lattice (a = 4.891 Å), and is 6.7 Å thick, with its lowest 44% of atoms held and Si outermost. In rev-vdW-DF2 it had the lowest surface energy of 15 endings of 5 low-index faces that aren't polar, each in its smallest cell, at chemical potentials midway between those of the film's equilibria with its two neighbouring solids. In rev-vdW-DF2's tests of this slab with Cl, CO and an adatom, a finer k-mesh than the energies' moved an energy of adsorption by up to 0.008 eV (0.5%), a wider cell (where the site was the same) by 0.005 eV (0.3%), and more held layers by 0.05 eV (3.1%), where the percentages are of those energies' mean size.", "method": "Plane-wave PAW DFT in our DFT code. rev-vdW-DF2 made the structures and vibrations, from starts that learned potentials proposed, and r²SCAN+rVV10, optB88-vdW and RPBE are single points on those structures. optB88-vdW is close kin to rev-vdW-DF2, so their agreement shows little. RPBE has no dispersion, so it binds large fragments too weakly, to the slab and to each other. A star marks what is adsorbed. Energies are electronic, with no zero-point energy unless they say so. PET-MAD ran with D3 dispersion. The slab is Mo48Si24, with its lowest 32 atoms held, in a cell of 1.35 nm² by 22.5 Å, with a dipole correction. Its k-mesh is 2×2 shifted for structures and 3×3 shifted for energies, which are extrapolated from a Gaussian smearing of 0.2 eV. Each energy had a search for lower electronic states. rev-vdW-DF2's also tested for a magnet, and the other methods have spin only where it found one. In a bond or a structure the slab's atoms are marked (s) and the layer's (l), and z is from the slab's highest atom under the layer alone. Atoms count as bonded within 1.22 times the sum of their covalent radii plus 0.1 Å, and hollows of different stacking aren't told apart. Wavenumbers are with the slab held still, so by the reduced mass the stretch of a bond to one of its atoms is too low, by up to about half where that atom is much the lighter. The layer is held still too, so the stretch of a heavy atom's bond to one of its light atoms can be several times too low. The layer's copies are spectators, and whatever the equation names is added to them. Every structure has that same count, which stay whole on the slab but are arranged anew, and its energy is taken against the layer alone, as its own search arranged it, which needn't be the lowest way. What is added can squeeze the spectators into the rest of a small cell, which can cost more than on a wide face at this coverage. Only a metal atom that is added, bare or in a complex, may bond to spectators, and not if one of its ligands is their like. Any other bond to one counts as another species, and so as another step. Whether such a layer would form, or last at a process's temperature, isn't tested here.", "the_layer_alone_in_rev-vdW-DF2": {"copies_by_their_bonds": {"C to 2 Mo and 2 Si": 6, "C to 3 Mo and 1 Si": 2, "C to 4 Mo and 1 Si": 2, "C to 5 Mo and 1 Si": 2}, "copies_under_a_slab_atom": 4, "it_rebuilds_the_face": "It moves atoms of the slab by up to about 1.6 Å."}, "known_errors": ["Against 9 binding energies of H, O and small molecules on Ru, Rh and Ir, derived from measurements, the mean absolute error was 0.33 eV (29% of the mean size) in rev-vdW-DF2, 0.49 (43%) in r²SCAN+rVV10, 0.33 (29%) in optB88-vdW and 0.29 (25%) in RPBE. In rev-vdW-DF2, all of them were too strong. RPBE's error is mostly that of NH₃ and two alkanes, which it binds too weakly or not at all. In rev-vdW-DF2, 7 differences between them of over 0.2 eV (0.61 on average) were 25% off, and 100% had the right sign. So rev-vdW-DF2 missed our pass mark (0.2 eV and 25%, with differences under 50% off and 85% right in sign). Trends between faces are barely tested. No measured case had a halogen, a precursor or a large ligand, or was on Mo or a compound.", "That check is of clean faces. Among spectators only two values were checked, water's binding among O on Ru and CO's barrier to burning among O on Rh (with 0.44 of a layer, against the measured 0.5), and the mean absolute error was 0.18 eV (20% of the mean size) in rev-vdW-DF2, 0.33 (37%) in r²SCAN+rVV10, 0.18 (21%) in optB88-vdW and 0.27 (30%) in RPBE. These are too few for a pass.", "A lower arrangement may exist. A fragment that is no step's reactant has seldom had such a start.", "Of 161 random states and tops on covered faces, a search twice as long from another seed found one lower by over 0.1 eV for 29 (18%), by 1.12 eV at most, and only a higher one for 25. It found one for 1 of the 2 that had none.", "In 14 random cases with no spin in the narrower cells, VASP's r²SCAN+rVV10 gave the saddles' heights over their two ends within 0.008 eV of this program's on average (1.0% of their mean size), and 0.04 eV at worst."], "search": "The learned potential PET-MAD relaxed 120 starts, and then 64 changes to the lowest. Some were set aside, as two spectators came within bonding distance (33 starts); it bonded to a spectator (4 starts). Another learned potential relaxed the lowest again. DFT relaxed 4 of the proposed structures.", "reaction": "0.5 H2(g) → H*", "its_energy_eV": {"covered": {"rev-vdW-DF2": -0.6, "r²SCAN+rVV10": -0.64, "optB88-vdW": -0.63, "RPBE": -0.48, "range": "0.16 eV, 27% of their mean size (0.04 eV without RPBE)", "signs": "agree"}, "clean": {"rev-vdW-DF2": -0.09, "r²SCAN+rVV10": -0.14, "optB88-vdW": -0.02, "RPBE": 0.07}}, "rise_from_the_clean_face_eV": {"rev-vdW-DF2": -0.52, "r²SCAN+rVV10": -0.49, "optB88-vdW": -0.61, "RPBE": -0.55, "range": "0.12 eV, 22% of their mean size (0.12 eV without RPBE)", "signs": "agree"}, "in_rev-vdW-DF2": {"bonded": "H to 1 Si", "bonded_on_the_clean_face": "H to 3 Mo", "bonds_to_the_slab_Å": {"H1–Si(s)": [1.5]}, "bader_charge_e": -0.63, "work_function_eV": {"the_layer_alone": 4.73, "with_it": 4.75}, "wavenumbers_cm-1": "448 705 2069", "to_the_nearest_spectators_Å": ["H1–C(l) 2.83", "H1–C(l) 2.87", "H1–C(l) 3.84"], "structure_Å": "H1 0.00 0.00 1.03; Si(s) -0.27 0.05 -0.44; C(l) -1.84 -0.80 -0.97; C(l) 0.32 1.57 -1.35; C(l) 3.57 -0.20 -0.34"}, "notes_on_the_results": {"doubts": ["H*, with the layer, moves an atom of the slab by about 1.59 Å, so it doesn't simply lie on the face as that was cut."]}, "run_times": ["a search for a fragment's layers with the learned potential PET-MAD (92 atoms): 2,992 s on 16 vCPUs (AMD EPYC).", "anneals by molecular dynamics, and relaxations with a learned potential, and not DFT (84 atoms): 124 s on one shared H100.", "relaxations with a learned potential, and not DFT, 2 runs (84 to 85 atoms): 1 to 2 s each on one shared H100.", "rev-vdW-DF2 relaxation of a slab in our DFT code, 9 runs (84 to 85 atoms): 77 to 224 s each on 16 vCPUs (AMD EPYC, Intel Xeon).", "rev-vdW-DF2 single point on a slab in our DFT code, with a search for lower electronic states, 4 runs (84 to 85 atoms): 28 to 351 s each on 16 vCPUs (AMD EPYC).", "a search for a fragment's poses with the learned potential PET-MAD (73 atoms): 51 s on 16 vCPUs (AMD EPYC).", "a search for a fragment's poses among spectators with the learned potential PET-MAD (85 atoms): 702 s on 16 vCPUs (AMD EPYC).", "r²SCAN+rVV10 single point on a slab in our DFT code, with a search for lower electronic states, 2 runs (84 to 85 atoms): 156 to 160 s each on 16 vCPUs (AMD EPYC).", "optB88-vdW single point on a slab in our DFT code, with a search for lower electronic states, 2 runs (84 to 85 atoms): 65 to 71 s each on 16 vCPUs (AMD EPYC).", "RPBE single point on a slab in our DFT code, with a search for lower electronic states, 2 runs (84 to 85 atoms): 141 to 152 s each on 16 vCPUs (Intel Xeon).", "rev-vdW-DF2 force constants of an adsorbate by finite differences in our DFT code (85 atoms): 107 s on 16 vCPUs (Intel Xeon)."]}